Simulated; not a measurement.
{"formula": "Ba6Rh5O16", "space_group": "Cmce", "property": "relaxed structure and formation energy", "method": {"name": "r²SCAN", "program": "dft", "known_error": "On oxides and halides in our tests, it missed measured formation enthalpies by 0.07 eV per atom and volumes by 1% on average. Its competing phases and elements may have used any of our builds. Put on one zero, their energies agreed within 0.13 meV per atom in nine of ten, but about one magnetic run in fifty ended in another state."}, "notes": ["A learned potential took the relaxation's first steps, and DFT finished it. No distortion of lower symmetry was looked for, except any that an order of spins or orbitals brings, so the crystal may be unstable against one.", "The hull is built from a list of measured and predicted phases of these elements, in the same method. Most of those were relaxed by a learned potential and then loosely by DFT, which in a few left the potential's cell as it was.", "In our tests the cohesive energies of 22 transition metals missed by 0.4 eV per atom on average, and a compound carries its elements' errors in proportion.", "A label such as Ba1 counts that element's sites, in the structure's order.", "The formation energy is relative to bcc Ba, fcc Rh and O₂ molecules.", "Our list of phases has no other structure of this formula, so none was compared.", "Without a U, r²SCAN can turn an insulating oxide or halide with moments into a metal.", "The calculation leaves out spin–orbit coupling, which is strong on Rh, and can change or remove the moments, and with them the order and any gap.", "r²SCAN can give a metal moments that are too large, or that the real one lacks, and can choose the wrong order."], "caution": "Some of these results are doubtful; see the notes after them.", "values": {"formation_energy_eV_per_atom": -1.955, "energy_above_hull_meV_per_atom": 0, "cohesive_energy_eV_per_atom": 5.1, "band_gap_eV": 0.0, "states_at_fermi_level_per_eV_per_atom": 0.25, "unenhanced_sommerfeld_coefficient_mJ_per_K2_per_mol_of_atoms": 0.59, "density_g_per_cm3": 6.67, "volume_Å3_per_atom": 14.71, "magnetic_order": "ferromagnetic", "kind_of_order_is_decided_in_this_method": false, "net_moment_μB_per_formula_unit": 3.0, "dimensions_of_bonding": 3, "is_polar": false, "nearest_neighbours_Å": {"Rh–O": 1.94, "Ba–O": 2.58}, "neighbours": {"Ba1": "10 O at 2.58 to 3.06 Å", "Ba2": "11 O at 2.76 to 3.26 Å", "Ba3": "12 O at 2.78 to 3.47 Å and 3 Rh (1 at 3.42 and 2 at 3.50 Å) [BaO₁₂ anticuboctahedron]", "Rh1": "6 O (4 at 2.01 and 2 at 2.03 Å) and 2 Rh at 2.47 Å [RhO₆ octahedron, angles 86 to 94°]", "Rh2": "6 O (2 at 2.01, 3 at 2.02 and 1 at 2.04 Å) and 1 Rh at 2.47 Å [RhO₆ octahedron, angles 80 to 97°]", "Rh3": "6 O (3 at 1.94, 2 at 1.99 and 1 at 2.11 Å) [RhO₆ octahedron, angles 82 to 96°]", "O1": "2 Rh at 1.94 Å (176° apart) and 4 Ba (2 at 2.90 and 2 at 3.06 Å)", "O2 and O6": "2 Rh at 2.01 to 2.11 Å (76 to 79° apart) and 4 Ba at 2.78 to 2.99 Å", "O3": "1 Rh at 1.94 Å and 5 Ba (1 at 2.58 and 4 at 2.92 to 3.27 Å)", "O4": "2 Rh at 2.02 and 2.03 Å (75° apart) and 4 Ba (1 at 2.79, 2 at 2.92 and 1 at 3.25 Å)", "O5": "2 Rh at 1.99 and 2.02 Å (82° apart) and 4 Ba (3 at 2.76 to 2.84 and 1 at 3.47 Å)"}, "shortest_distances_of_other_pairs_Å": {"Ba–Rh": 3.41, "Ba–Ba": 3.94}, "lowest_mixture_of_other_formulas": [{"formula": "Ba7Rh6O19", "space_group": "C2/m", "share_of_atoms": 0.79, "formation_energy_eV_per_atom": -1.936, "structure_is_by_analogy": true}, {"formula": "Ba4Rh3O10", "space_group": "P2_1/c", "share_of_atoms": 0.21, "formation_energy_eV_per_atom": -2.0, "structure_is_by_analogy": true}], "energy_above_that_mixture_meV_per_atom": -5}, "structure": {"cell": {"a": 5.789, "b": 13.314, "c": 20.605}, "sites": [["Ba", "8f", 0, 0.088, 0.3242], ["Ba", "8f", 0, 0.1157, 0.8383], ["Ba", "8f", 0, 0.1436, 0.5234], ["Rh", "4a", 0, 0, 0], ["Rh", "8f", 0, 0.1213, 0.0906], ["Rh", "8f", 0, 0.2496, 0.1873], ["O", "8e", 0.25, 0.2543, 0.25], ["O", "8f", 0, 0.0913, 0.1875], ["O", "8f", 0, 0.1053, 0.6801], ["O", "8f", 0, 0.1519, 0.9945], ["O", "16g", 0.2247, 0.2309, 0.1152], ["O", "16g", 0.2377, 0.0155, 0.0703]], "relaxed_in": "r²SCAN", "before_relaxation": {"source": "a guess, made by putting other elements into another crystal's structure, and relaxing or resizing it with learned potentials", "space_group": "Cmce", "cell": {"a": 5.801, "b": 13.246, "c": 20.62}, "sites": [["Ba", "8f", 0, 0.0886, 0.323], ["Ba", "8f", 0, 0.1181, 0.8353], ["Ba", "8f", 0, 0.1435, 0.5221], ["Rh", "4a", 0, 0, 0], ["Rh", "8f", 0, 0.1231, 0.0917], ["Rh", "8f", 0, 0.2467, 0.1865], ["O", "8e", 0.25, 0.2404, 0.25], ["O", "8f", 0, 0.0873, 0.1867], ["O", "8f", 0, 0.1079, 0.6859], ["O", "8f", 0, 0.1514, 0.9961], ["O", "16g", 0.2265, 0.2329, 0.1138], ["O", "16g", 0.2358, 0.0161, 0.0705]]}}, "notes_on_the_results": {"notes": ["The states at the Fermi level are averaged over about 0.1 eV. Its bands overlap so little that this average may be what gives it most of them, so they and the Sommerfeld coefficient are only rough.", "Through its 10 O, Ba1 shares faces with 7 Ba and 5 Rh, an edge with 1 Ba, and corners with 6 Ba and 4 Rh. Through its 11 O, Ba2 shares faces with 8 Ba and 5 Rh, an edge with 1 Ba, and corners with 7 Ba and 4 Rh. Through its 12 O, Ba3 shares faces with 8 Ba and 6 Rh, and corners with 7 Ba and 5 Rh. Through their 6 O, Rh1 and Rh2 each share faces with 6 Ba and 2 Rh, and corners with 6 Ba. Through its 6 O, Rh3 shares faces with 7 Ba and 1 Rh, and corners with 4 Ba and 2 Rh (Rh–O–Rh 176°).", "The relaxed crystal is itself among the listed phases, one built by analogy with a form of Ba₆Mn₅O₁₆.", "The magnetic order is undecided, since the lowest states are too close to rank with confidence.", "It has no gap, as the valence and conduction bands overlap, by at least 0.08 eV."]}, "run_times": {"relaxation_and_ground_state": ["The learned potential PET-MAD, first guess at the structure, which DFT may not use (54 atoms): 14 s on 4 vCPUs (AMD EPYC).", "r²SCAN single point, 24 runs: from 26 s (54 atoms, 40 k-points, light settings) to 12 min (108 atoms, 90 k-points, spin-polarised) on 16 vCPUs (Intel Xeon), summing to 79 min.", "r²SCAN relaxation, 5 runs (spin-polarised): from 3.0 min (54 atoms, 54 k-points, 9 steps) to 29 min (108 atoms, 30 k-points, 13 steps) on 16 vCPUs (Intel Xeon), summing to 60 min.", "r²SCAN single point with band energies, 3 runs (54 atoms, 180 k-points, spin-polarised): from 2.3 min (bands at 4 k-points) to 4.5 min (bands at 21 k-points) on 16 vCPUs (Intel Xeon), summing to 11 min.", "Together these used 40 vCPU-hours."]}}